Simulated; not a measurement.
{"formula": "ScCoIrGa", "space_group": "F-43m", "property": "magnetic moments under pressure", "method": {"name": "r²SCAN, from cells of slightly less and more volume with the shape and atoms relaxed, at 0 K", "program": "dft", "known_error": "In our tests of r²SCAN on three strongly magnetic metals, the net moment's fall with pressure was within 12% of the measured one in two of them, but three times too small in YFe₂, and in 29 crystals whose d ln m/d ln V was 1 or more, another meta-GGA found no magnetic order in half, and typically differed by a factor of two in the rest."}, "notes": ["The values leave out spin–orbit coupling.", "The remaining notes are on the crystal's structure and ground state.", "r²SCAN puts the magnetic metals Cr, Fe and Co too low in energy beside many of their compounds, so one that has been made can seem unstable, most of all where that element is among its competing phases.", "r²SCAN can give a metal moments that are too large, or that the real one lacks, and can choose the wrong order."], "caution": "The crystal's structure or ground state is in some doubt; see the notes after the results.", "structure": {"cell": {"a": 6.126}, "sites": [["Sc", "4a", 0, 0, 0], ["Co", "4c", 0.25, 0.25, 0.25], ["Ir", "4d", 0.75, 0.75, 0.75], ["Ga", "4b", 0.5, 0.5, 0.5]], "relaxed_in": "r²SCAN", "starting_structure": "a calculated one from the Open Quantum Materials Database"}, "values": {"log_moment_slope_with_log_volume": 3.68, "hydrostatic_bulk_modulus_GPa": 154}, "ground_state": {"method": "r²SCAN", "program": "dft", "energy_above_hull_meV_per_atom": 84, "magnetic_order": "antiferromagnetic"}, "notes_on_the_results": {"notes": ["With 2% less and more volume (steps of 0.02 in ln V), and the shape and atoms relaxed, in the same magnetic order, the pressure changes by +3.20 and −2.95 GPa, which is a bulk modulus of 154 GPa.", "The integral of the spin density's size, which is 0.39 μB per atom, changes by −7.88% when squeezed and by +6.84% when stretched, so d ln m/d ln V is 3.68.", "The remaining notes are on the crystal's structure and ground state.", "In its magnetic order, a distortion strains the crystal by up to 0.8%, which is averaged out in the structure that is given."]}, "run_times": {"this_property": ["r²SCAN relaxation in a fixed cell, 5 runs (16 atoms, 392 k-points, spin-polarised, 1 step): 37 to 49 s each on 16 vCPUs (AMD EPYC), summing to 3.6 min."]}}